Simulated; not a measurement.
{"material": "amorphous Nb₀.₉Al₀.₁O₂.₄ on Ge", "family": "amorphous insulators on silicon, germanium and other cubic channels", "design": {"channel": "Ge", "host": "Nb", "guest": "Al", "share": 0.1, "nitrogen": 0}, "what": "one periodic stack of amorphous Nb₀.₉Al₀.₁O₂.₄ and Ge(001), with two interfaces", "formula": "Al4Nb34Ge88O107", "method": "A stack is periodic, with two abrupt interfaces on Ge(001), and has no native oxide, interlayer, hydrogen or fixed charge. The insulator has just enough extra anions to take the electrons of the faces' cut bonds. The insulator was melted and quenched between the faces by the learned potential PET-MAD, with every mass set to 25 u, under restraints that keep the channel whole, its back bonds free of anions, the anions apart and the film unpolarised. Then r²SCAN relaxed it for up to about eight steps at one k-point, with the channel's inner planes held, and lined up the two sides by the potentials at their atoms. The insulator's edges are medians over 6 cells of the glass alone, which PET-MAD quenched and r²SCAN relaxed. They are from PBE0 with 1/ε∞ of exact exchange, in one snapshot of PET-MAD's zero-point and 300 K vibrations. The channel's edges are HSE06's at r²SCAN's lattice, with the valence edge raised as spin–orbit coupling raises r²SCAN's. The code is our DFT code, but for the channel's lattice and spin–orbit shift and the glass's ε∞, which are VASP's.", "check_against_measurements": {"summary": "This method failed its check, against internal photoemission from one group on 12 channels and photoemission from seven groups on silicon. Between channels, a change in the insulator's conduction edge over the channel's valence edge was 0.68 eV off (root mean square), where 0.5 was allowed and predicting no change gives 0.70. A change of insulator was 0.69 eV off for electrons, against 0.64, and 0.87 for holes, against 0.92. Without silica, both were about twice as far off as predicting no change. Against internal photoemission, the conduction edges of insulators other than silica lay 0.5 eV too low on silicon, on average, and 0.5 eV too high on germanium. Barriers for holes were 0.7 eV too high on average, and Al₂O₃'s and HfO₂'s on silicon 0.9 to 2.3 eV too high. Nine of the alloy channels weren't compared, SiGe among them. The channel's gap, which the barrier for electrons subtracts, is unchecked, as are the density, the permittivity and the bonds.", "properties": {}}, "caveats": ["The potential feels no long-range field, and it sets where the ions near the interface end up, and so the interface's dipole. Melting eight pairs again in r²SCAN moved their mean barriers by up to 0.7 eV, and the standard errors leave that out.", "A stack has a gap if r²SCAN gives it over 0.3 eV at its one k-point. The others are averaged in, and the mean is unsound if they are the majority.", "By our own rule, a cell is partly crystallised if its cations' strongest Bragg peak is over half a perfect crystal's. Glassy ones have 0.15 to 0.4 of it, and some lie between.", "The hybrid's gaps of these glasses can miss those of real films by about 2 eV either way. Silica's is 9.9 eV against a measured 8.9 (Afanas'ev and Stesmans, 2000)."], "this_stack": {"electron_barrier_ev": 0.73, "hole_barrier_ev": 4.008, "r2scan_gap_at_one_k_point_ev": 0.545}, "mean_of_all_stacks": {"electron_barrier_ev": 1.015, "hole_barrier_ev": 3.721, "percent_with_a_gap": 70.0}, "partly_crystallised": false, "strongest_bragg_peak_of_the_cations": 0.312, "mean_atom_of_the_channel_faces": {"bonds_to_insulator_anions": 2.062, "bonds_to_insulator_cations": 0.0, "bonds_along_the_face": 0.0, "share_with_under_four_bonds": 0.0}, "largest_force_left_ev_angstrom": 0.087, "quench_ps": 13.8, "structure_from_learned_potential": {"lattice_angstrom": [[11.361, 0.0, 0.0], [0.0, 11.361, 0.0], [0.0, 0.0, 37.917]], "sites_fractional": [["Ge", 0.9732, 0.9628, 0.3766], ["Ge", 0.2704, 0.2693, 0.3733], ["Ge", 0.9887, 0.5028, 0.3822], ["Ge", 0.301, 0.7871, 0.3814], ["Ge", 0.5005, 0.0045, 0.3639], ["Ge", 0.7059, 0.2011, 0.3797], ["Ge", 0.4801, 0.4745, 0.3759], ["Ge", 0.7629, 0.766, 0.3695], ["Ge", 0.1193, 0.382, 0.3415], ["Ge", 0.3702, 0.133, 0.3327], ["Ge", 0.1309, 0.8658, 0.3421], ["Ge", 0.3788, 0.6279, 0.3406], ["Ge", 0.6251, 0.3644, 0.3402], ["Ge", 0.8695, 0.1182, 0.3414], ["Ge", 0.6287, 0.8745, 0.332], ["Ge", 0.878, 0.6199, 0.3376], ["Ge", 0.9973, 0.2503, 0.3034], ["Ge", 0.2437, 0.9969, 0.3008], ["Ge", 0.0041, 0.7471, 0.3014], ["Ge", 0.2471, 0.504, 0.3024], ["Ge", 0.5022, 0.2535, 0.2986], ["Ge", 0.7539, 0.0037, 0.2986], ["Ge", 0.4988, 0.7459, 0.2995], ["Ge", 0.7484, 0.4956, 0.3018], ["Ge", 0.125, 0.125, 0.2622], ["Ge", 0.375, 0.375, 0.2622], ["Ge", 0.125, 0.625, 0.2622], ["Ge", 0.375, 0.875, 0.2622], ["Ge", 0.625, 0.125, 0.2622], ["Ge", 0.875, 0.375, 0.2622], ["Ge", 0.625, 0.625, 0.2622], ["Ge", 0.875, 0.875, 0.2622], ["Ge", 0.0, 0.0, 0.2247], ["Ge", 0.25, 0.25, 0.2247], ["Ge", 0.0, 0.5, 0.2247], ["Ge", 0.25, 0.75, 0.2247], ["Ge", 0.5, 0.0, 0.2247], ["Ge", 0.75, 0.25, 0.2247], ["Ge", 0.5, 0.5, 0.2247], ["Ge", 0.75, 0.75, 0.2247], ["Ge", 0.125, 0.375, 0.1873], ["Ge", 0.375, 0.125, 0.1873], ["Ge", 0.125, 0.875, 0.1873], ["Ge", 0.375, 0.625, 0.1873], ["Ge", 0.625, 0.375, 0.1873], ["Ge", 0.875, 0.125, 0.1873], ["Ge", 0.625, 0.875, 0.1873], ["Ge", 0.875, 0.625, 0.1873], ["Ge", 0.0, 0.25, 0.1498], ["Ge", 0.25, 0.0, 0.1498], ["Ge", 0.0, 0.75, 0.1498], ["Ge", 0.25, 0.5, 0.1498], ["Ge", 0.5, 0.25, 0.1498], ["Ge", 0.75, 0.0, 0.1498], ["Ge", 0.5, 0.75, 0.1498], ["Ge", 0.75, 0.5, 0.1498], ["Ge", 0.125, 0.125, 0.1124], ["Ge", 0.375, 0.375, 0.1124], ["Ge", 0.125, 0.625, 0.1124], ["Ge", 0.375, 0.875, 0.1124], ["Ge", 0.625, 0.125, 0.1124], ["Ge", 0.875, 0.375, 0.1124], ["Ge", 0.625, 0.625, 0.1124], ["Ge", 0.875, 0.875, 0.1124], ["Ge", 0.0063, 0.9936, 0.0744], ["Ge", 0.2501, 0.2529, 0.0745], ["Ge", 0.9941, 0.5074, 0.0773], ["Ge", 0.2459, 0.7542, 0.073], ["Ge", 0.5051, 0.998, 0.0749], ["Ge", 0.7429, 0.2559, 0.0753], ["Ge", 0.5009, 0.5019, 0.0727], ["Ge", 0.7569, 0.7444, 0.0731], ["Ge", 0.131, 0.3974, 0.0425], ["Ge", 0.3769, 0.1229, 0.0388], ["Ge", 0.1189, 0.8707, 0.0309], ["Ge", 0.3751, 0.6296, 0.0367], ["Ge", 0.6172, 0.3701, 0.0328], ["Ge", 0.8789, 0.1298, 0.0445], ["Ge", 0.6356, 0.8768, 0.0369], ["Ge", 0.8623, 0.5991, 0.0351], ["Ge", 0.989, 0.2744, 0.0119], ["Ge", 0.2673, 0.9975, 0.9981], ["Ge", 0.0154, 0.7005, 0.9982], ["Ge", 0.2471, 0.5138, 0.9963], ["Ge", 0.5194, 0.21, 0.9961], ["Ge", 0.7583, 0.0235, 0.0032], ["Ge", 0.479, 0.7836, 0.0019], ["Ge", 0.7571, 0.4281, 0.9847], ["O", 0.4708, 0.6334, 0.7079], ["Nb", 0.968, 0.6087, 0.4602], ["Nb", 0.9777, 0.6614, 0.8067], ["Nb", 0.6555, 0.6035, 0.4427], ["O", 0.1364, 0.8536, 0.9245], ["O", 0.7319, 0.9702, 0.7372], ["O", 0.2715, 0.7252, 0.8653], ["Nb", 0.4212, 0.8132, 0.6059], ["Nb", 0.9673, 0.9824, 0.6956], ["O", 0.7042, 0.5947, 0.7596], ["O", 0.0981, 0.5804, 0.8397], ["O", 0.4874, 0.2084, 0.9496], ["O", 0.5159, 0.9143, 0.4455], ["O", 0.6721, 0.695, 0.4], ["Nb", 0.822, 0.8938, 0.7722], ["Nb", 0.2176, 0.8755, 0.8866], ["Nb", 0.4152, 0.5542, 0.6646], ["O", 0.5833, 0.4859, 0.6728], ["O", 0.5408, 0.7534, 0.9603], ["Al", 0.3795, 0.9175, 0.5454], ["O", 0.4349, 0.6642, 0.6284], ["O", 0.8948, 0.4229, 0.4102], ["Nb", 0.5579, 0.8319, 0.9162], ["O", 0.2722, 0.1547, 0.6315], ["O", 0.8668, 0.9786, 0.8102], ["O", 0.6242, 0.1776, 0.753], ["O", 0.8125, 0.6659, 0.4545], ["O", 0.8933, 0.3536, 0.9824], ["Nb", 0.8638, 0.4089, 0.5336], ["Nb", 0.541, 0.3116, 0.6615], ["O", 0.67, 0.8226, 0.7918], ["O", 0.5898, 0.0478, 0.6815], ["O", 0.2144, 0.202, 0.4113], ["Nb", 0.8744, 0.6697, 0.6778], ["O", 0.0579, 0.3443, 0.8656], ["O", 0.2915, 0.8383, 0.5791], ["Nb", 0.6124, 0.2773, 0.9107], ["O", 0.2762, 0.2366, 0.9099], ["O", 0.1357, 0.723, 0.7906], ["O", 0.9265, 0.7735, 0.8369], ["O", 0.366, 0.8657, 0.5041], ["O", 0.1121, 0.8913, 0.8496], ["O", 0.9648, 0.9618, 0.7433], ["O", 0.0961, 0.4751, 0.6213], ["Nb", 0.4055, 0.0983, 0.6125], ["O", 0.5806, 0.4236, 0.7386], ["O", 0.039, 0.1641, 0.9139], ["Nb", 0.1383, 0.1814, 0.8686], ["O", 0.801, 0.2919, 0.5005], ["O", 0.1281, 0.6055, 0.981], ["O", 0.4573, 0.254, 0.6945], ["O", 0.9743, 0.5287, 0.7666], ["O", 0.5913, 0.5938, 0.8305], ["Nb", 0.1085, 0.4671, 0.6682], ["O", 0.3863, 0.9072, 0.9049], ["Al", 0.1361, 0.1837, 0.6522], ["O", 0.2498, 0.2496, 0.8341], ["O", 0.2777, 0.0865, 0.9582], ["O", 0.9376, 0.8306, 0.6779], ["O", 0.6549, 0.1326, 0.992], ["O", 0.5932, 0.0972, 0.39], ["Al", 0.9655, 0.9383, 0.8451], ["O", 0.0456, 0.7014, 0.4868], ["O", 0.7791, 0.5319, 0.5377], ["O", 0.9329, 0.738, 0.9591], ["Nb", 0.6926, 0.107, 0.7089], ["O", 0.0433, 0.2127, 0.6155], ["O", 0.8252, 0.3303, 0.5824], ["O", 0.5106, 0.8488, 0.568], ["O", 0.0149, 0.5833, 0.6911], ["O", 0.8507, 0.5383, 0.8191], ["O", 0.394, 0.2976, 0.769], ["Nb", 0.7138, 0.4902, 0.8455], ["O", 0.2727, 0.3562, 0.9809], ["O", 0.6909, 0.3483, 0.8709], ["O", 0.7489, 0.2319, 0.4234], ["O", 0.7119, 0.7163, 0.6944], ["O", 0.3035, 0.5115, 0.8073], ["O", 0.0516, 0.598, 0.4143], ["Nb", 0.8353, 0.3339, 0.4531], ["O", 0.7548, 0.5743, 0.8838], ["O", 0.2521, 0.0527, 0.8818], ["O", 0.8478, 0.0887, 0.6858], ["O", 0.1706, 0.0827, 0.4801], ["Nb", 0.888, 0.0812, 0.9201], ["O", 0.5729, 0.8394, 0.8615], ["O", 0.0324, 0.0053, 0.4174], ["O", 0.7688, 0.5605, 0.9583], ["O", 0.3867, 0.0587, 0.5653], ["O", 0.3721, 0.3721, 0.3905], ["O", 0.5083, 0.3518, 0.8235], ["O", 0.7021, 0.274, 0.6818], ["Nb", 0.2503, 0.6657, 0.8203], ["O", 0.7174, 0.3802, 0.7959], ["Nb", 0.3514, 0.3537, 0.812], ["Nb", 0.3987, 0.0803, 0.916], ["Nb", 0.8273, 0.4693, 0.7618], ["Nb", 0.1021, 0.1331, 0.4427], ["O", 0.7253, 0.7841, 0.9167], ["Nb", 0.9684, 0.3518, 0.6043], ["Nb", 0.8345, 0.6616, 0.9261], ["O", 0.5269, 0.2042, 0.6209], ["O", 0.263, 0.5006, 0.8853], ["O", 0.5336, 0.5226, 0.4162], ["O", 0.3452, 0.5565, 0.958], ["O", 0.8567, 0.3301, 0.736], ["O", 0.1439, 0.3107, 0.679], ["O", 0.5459, 0.6814, 0.472], ["O", 0.2572, 0.5472, 0.6784], ["O", 0.4996, 0.1647, 0.8865], ["O", 0.7555, 0.1659, 0.9099], ["Nb", 0.3988, 0.539, 0.9127], ["O", 0.3879, 0.9173, 0.3835], ["O", 0.9285, 0.3815, 0.6567], ["Nb", 0.1828, 0.2642, 0.95], ["O", 0.8986, 0.7483, 0.7677], ["O", 0.4015, 0.7432, 0.8057], ["O", 0.8638, 0.8617, 0.3913], ["O", 0.3156, 0.7537, 0.427], ["O", 0.0364, 0.0958, 0.8445], ["O", 0.4286, 0.9482, 0.6345], ["O", 0.981, 0.2404, 0.453], ["O", 0.8972, 0.9661, 0.8872], ["Nb", 0.0923, 0.4849, 0.8869], ["Nb", 0.5744, 0.3165, 0.7725], ["O", 0.7118, 0.4555, 0.4564], ["O", 0.1076, 0.3991, 0.9317], ["O", 0.9413, 0.4614, 0.4844], ["O", 0.6809, 0.3503, 0.9493], ["O", 0.4139, 0.4111, 0.6405], ["O", 0.5549, 0.9862, 0.9308], ["O", 0.7973, 0.5117, 0.7048], ["O", 0.375, 0.8895, 0.9874], ["O", 0.8542, 0.6346, 0.6347], ["Al", 0.8278, 0.3626, 0.6907], ["Nb", 0.56, 0.7544, 0.8214], ["O", 0.4772, 0.6717, 0.8997], ["Nb", 0.4306, 0.8043, 0.462], ["O", 0.0778, 0.1871, 0.983], ["O", 0.0976, 0.0585, 0.677], ["O", 0.0142, 0.4124, 0.5597], ["Nb", 0.6318, 0.5905, 0.7146], ["O", 0.973, 0.5863, 0.9033], ["O", 0.4991, 0.4129, 0.9067], ["O", 0.8482, 0.0115, 0.9636]]}, "structure_after_r2scan": {"lattice_angstrom": [[11.361, 0.0, 0.0], [0.0, 11.361, 0.0], [0.0, 0.0, 37.917]], "sites_fractional": [["Ge", 0.974, 0.9639, 0.3748], ["Ge", 0.2736, 0.2693, 0.3718], ["Ge", 0.9913, 0.5065, 0.38], ["Ge", 0.2979, 0.7852, 0.3774], ["Ge", 0.4999, 0.0044, 0.3641], ["Ge", 0.706, 0.2014, 0.3765], ["Ge", 0.4821, 0.4746, 0.3737], ["Ge", 0.7663, 0.7668, 0.3682], ["Ge", 0.1195, 0.3795, 0.3413], ["Ge", 0.373, 0.1329, 0.332], ["Ge", 0.1289, 0.8664, 0.3408], ["Ge", 0.3812, 0.6278, 0.3393], ["Ge", 0.6254, 0.365, 0.339], ["Ge", 0.8697, 0.1174, 0.3404], ["Ge", 0.6282, 0.8742, 0.3326], ["Ge", 0.8787, 0.621, 0.3364], ["Ge", 0.9971, 0.2499, 0.3023], ["Ge", 0.2448, 0.9977, 0.3001], ["Ge", 0.004, 0.7479, 0.3], ["Ge", 0.2475, 0.5032, 0.3018], ["Ge", 0.5029, 0.254, 0.2976], ["Ge", 0.7526, 0.0026, 0.2982], ["Ge", 0.5, 0.747, 0.2986], ["Ge", 0.7488, 0.496, 0.3006], ["Ge", 0.125, 0.125, 0.2622], ["Ge", 0.375, 0.375, 0.2622], ["Ge", 0.125, 0.625, 0.2622], ["Ge", 0.375, 0.875, 0.2622], ["Ge", 0.625, 0.125, 0.2622], ["Ge", 0.875, 0.375, 0.2622], ["Ge", 0.625, 0.625, 0.2622], ["Ge", 0.875, 0.875, 0.2622], ["Ge", 0.0, 0.0, 0.2247], ["Ge", 0.25, 0.25, 0.2247], ["Ge", 0.0, 0.5, 0.2247], ["Ge", 0.25, 0.75, 0.2247], ["Ge", 0.5, 0.0, 0.2247], ["Ge", 0.75, 0.25, 0.2247], ["Ge", 0.5, 0.5, 0.2247], ["Ge", 0.75, 0.75, 0.2247], ["Ge", 0.125, 0.375, 0.1873], ["Ge", 0.375, 0.125, 0.1873], ["Ge", 0.125, 0.875, 0.1873], ["Ge", 0.375, 0.625, 0.1873], ["Ge", 0.625, 0.375, 0.1873], ["Ge", 0.875, 0.125, 0.1873], ["Ge", 0.625, 0.875, 0.1873], ["Ge", 0.875, 0.625, 0.1873], ["Ge", 0.0, 0.25, 0.1498], ["Ge", 0.25, 0.0, 0.1498], ["Ge", 0.0, 0.75, 0.1498], ["Ge", 0.25, 0.5, 0.1498], ["Ge", 0.5, 0.25, 0.1498], ["Ge", 0.75, 0.0, 0.1498], ["Ge", 0.5, 0.75, 0.1498], ["Ge", 0.75, 0.5, 0.1498], ["Ge", 0.125, 0.125, 0.1124], ["Ge", 0.375, 0.375, 0.1124], ["Ge", 0.125, 0.625, 0.1124], ["Ge", 0.375, 0.875, 0.1124], ["Ge", 0.625, 0.125, 0.1124], ["Ge", 0.875, 0.375, 0.1124], ["Ge", 0.625, 0.625, 0.1124], ["Ge", 0.875, 0.875, 0.1124], ["Ge", 0.0041, 0.9961, 0.0751], ["Ge", 0.2528, 0.2508, 0.0739], ["Ge", 0.9993, 0.5027, 0.0752], ["Ge", 0.2422, 0.7576, 0.0738], ["Ge", 0.5054, 0.9971, 0.0751], ["Ge", 0.7399, 0.2567, 0.0757], ["Ge", 0.4998, 0.5008, 0.0734], ["Ge", 0.7571, 0.7412, 0.0733], ["Ge", 0.1313, 0.3857, 0.038], ["Ge", 0.3756, 0.1165, 0.0378], ["Ge", 0.1113, 0.8724, 0.031], ["Ge", 0.3741, 0.6333, 0.0389], ["Ge", 0.6104, 0.3659, 0.0325], ["Ge", 0.8741, 0.129, 0.0448], ["Ge", 0.6362, 0.8746, 0.0372], ["Ge", 0.8599, 0.5958, 0.0343], ["Ge", 0.9824, 0.266, 0.0096], ["Ge", 0.2693, 0.9823, 0.9994], ["Ge", 0.0037, 0.7084, 0.9986], ["Ge", 0.2357, 0.533, 0.0004], ["Ge", 0.5168, 0.2022, 0.9962], ["Ge", 0.7544, 0.021, 0.0038], ["Ge", 0.4809, 0.7781, 0.004], ["Ge", 0.7573, 0.4312, 0.9882], ["O", 0.4705, 0.6237, 0.7024], ["Nb", 0.9716, 0.6056, 0.4566], ["Nb", 0.9697, 0.6389, 0.8101], ["Nb", 0.6597, 0.6017, 0.4407], ["O", 0.1286, 0.847, 0.9253], ["O", 0.7173, 0.9511, 0.7353], ["O", 0.2595, 0.7058, 0.8667], ["Nb", 0.409, 0.793, 0.5976], ["Nb", 0.9568, 0.96, 0.6927], ["O", 0.7012, 0.5838, 0.756], ["O", 0.0864, 0.5615, 0.8408], ["O", 0.4864, 0.1954, 0.949], ["O", 0.5198, 0.9043, 0.4336], ["O", 0.6755, 0.6942, 0.3985], ["Nb", 0.8093, 0.876, 0.7722], ["Nb", 0.2099, 0.8586, 0.887], ["Nb", 0.4128, 0.5368, 0.66], ["O", 0.5809, 0.4719, 0.6691], ["O", 0.5369, 0.7356, 0.9621], ["Al", 0.3778, 0.9131, 0.539], ["O", 0.4118, 0.6478, 0.6233], ["O", 0.8924, 0.4413, 0.4105], ["Nb", 0.5466, 0.8125, 0.9179], ["O", 0.2705, 0.1272, 0.6294], ["O", 0.8585, 0.9586, 0.8102], ["O", 0.6188, 0.1688, 0.7497], ["O", 0.817, 0.6649, 0.4523], ["O", 0.8877, 0.3489, 0.981], ["Nb", 0.8744, 0.4009, 0.5306], ["Nb", 0.5403, 0.2957, 0.6583], ["O", 0.6558, 0.8098, 0.7916], ["O", 0.5728, 0.0394, 0.6799], ["O", 0.2263, 0.1996, 0.4108], ["Nb", 0.8757, 0.6456, 0.6747], ["O", 0.0558, 0.325, 0.8674], ["O", 0.2822, 0.8347, 0.5715], ["Nb", 0.6121, 0.2636, 0.9141], ["O", 0.2715, 0.2143, 0.909], ["O", 0.1242, 0.7047, 0.7922], ["O", 0.918, 0.7536, 0.8392], ["O", 0.3733, 0.8776, 0.4961], ["O", 0.1027, 0.8734, 0.8504], ["O", 0.9486, 0.9439, 0.7403], ["O", 0.1037, 0.4502, 0.6213], ["Nb", 0.4056, 0.0789, 0.609], ["O", 0.5745, 0.414, 0.7359], ["O", 0.0338, 0.138, 0.912], ["Nb", 0.1337, 0.1617, 0.868], ["O", 0.8095, 0.285, 0.4977], ["O", 0.1254, 0.625, 0.982], ["O", 0.4488, 0.2495, 0.6909], ["O", 0.9639, 0.5205, 0.7654], ["O", 0.581, 0.5754, 0.8288], ["Nb", 0.1104, 0.4398, 0.6679], ["O", 0.3799, 0.8899, 0.9039], ["Al", 0.1332, 0.1582, 0.6496], ["O", 0.2429, 0.2285, 0.8322], ["O", 0.2703, 0.0605, 0.9572], ["O", 0.9352, 0.8076, 0.6745], ["O", 0.6536, 0.1282, 0.9901], ["O", 0.5932, 0.1013, 0.389], ["Al", 0.9564, 0.9211, 0.8457], ["O", 0.0506, 0.6977, 0.4831], ["O", 0.7842, 0.517, 0.5393], ["O", 0.9237, 0.7318, 0.9575], ["Nb", 0.683, 0.0859, 0.7072], ["O", 0.0425, 0.1922, 0.613], ["O", 0.8306, 0.3086, 0.5792], ["O", 0.5018, 0.8275, 0.5606], ["O", 0.0144, 0.5594, 0.6891], ["O", 0.8426, 0.5158, 0.8181], ["O", 0.3844, 0.2899, 0.766], ["Nb", 0.7036, 0.4717, 0.8454], ["O", 0.2822, 0.289, 0.9848], ["O", 0.683, 0.3324, 0.871], ["O", 0.7522, 0.2383, 0.4197], ["O", 0.7121, 0.6979, 0.6894], ["O", 0.295, 0.4937, 0.8084], ["O", 0.0586, 0.6025, 0.4114], ["Nb", 0.8374, 0.3352, 0.4505], ["O", 0.7486, 0.5616, 0.8816], ["O", 0.2489, 0.033, 0.879], ["O", 0.8347, 0.063, 0.6821], ["O", 0.1625, 0.0915, 0.4799], ["Nb", 0.8837, 0.0634, 0.9209], ["O", 0.5582, 0.8129, 0.862], ["O", 0.0372, 0.0082, 0.4151], ["O", 0.7594, 0.5528, 0.9566], ["O", 0.3905, 0.0497, 0.5613], ["O", 0.3717, 0.3762, 0.3885], ["O", 0.4992, 0.3318, 0.8214], ["O", 0.6979, 0.2583, 0.6801], ["Nb", 0.2387, 0.6469, 0.8219], ["O", 0.7043, 0.3693, 0.7936], ["Nb", 0.3422, 0.3354, 0.8105], ["Nb", 0.3927, 0.0649, 0.9141], ["Nb", 0.8194, 0.4565, 0.7604], ["Nb", 0.1056, 0.1366, 0.4402], ["O", 0.7131, 0.7673, 0.9153], ["Nb", 0.9677, 0.3325, 0.6028], ["Nb", 0.8291, 0.651, 0.9251], ["O", 0.525, 0.1855, 0.6183], ["O", 0.2564, 0.4848, 0.8862], ["O", 0.541, 0.519, 0.414], ["O", 0.3283, 0.5165, 0.9612], ["O", 0.8542, 0.318, 0.7346], ["O", 0.1418, 0.2822, 0.6775], ["O", 0.549, 0.6835, 0.4691], ["O", 0.2618, 0.5147, 0.678], ["O", 0.4967, 0.1426, 0.8863], ["O", 0.7528, 0.1549, 0.9119], ["Nb", 0.3884, 0.5139, 0.9158], ["O", 0.3708, 0.9238, 0.3774], ["O", 0.9274, 0.3596, 0.6552], ["Nb", 0.1866, 0.2309, 0.9531], ["O", 0.8881, 0.7363, 0.7701], ["O", 0.3877, 0.7259, 0.8065], ["O", 0.8657, 0.8632, 0.3901], ["O", 0.3192, 0.7479, 0.4229], ["O", 0.0309, 0.0776, 0.8435], ["O", 0.4323, 0.9249, 0.6274], ["O", 0.9864, 0.2496, 0.4464], ["O", 0.8856, 0.9502, 0.8873], ["Nb", 0.088, 0.459, 0.8925], ["Nb", 0.5641, 0.3053, 0.7696], ["O", 0.7144, 0.4558, 0.4571], ["O", 0.1125, 0.3801, 0.9351], ["O", 0.9452, 0.4602, 0.4836], ["O", 0.676, 0.3456, 0.9501], ["O", 0.4189, 0.397, 0.6346], ["O", 0.5465, 0.9663, 0.9323], ["O", 0.7921, 0.4942, 0.7019], ["O", 0.371, 0.8727, 0.9869], ["O", 0.8577, 0.6065, 0.6318], ["Al", 0.8248, 0.3452, 0.6891], ["Nb", 0.5473, 0.736, 0.8209], ["O", 0.4595, 0.6507, 0.9042], ["Nb", 0.4362, 0.8029, 0.4556], ["O", 0.0556, 0.1683, 0.9799], ["O", 0.0878, 0.0352, 0.6745], ["O", 0.0186, 0.4005, 0.5595], ["Nb", 0.6283, 0.5776, 0.7105], ["O", 0.9655, 0.5627, 0.905], ["O", 0.4931, 0.3952, 0.9063], ["O", 0.8436, 0.9959, 0.9644]]}, "definitions": "The barrier for holes is the channel's valence edge less the insulator's, and that for electrons is the insulator's conduction edge less the channel's. By our own rule, the glass's valence edge passes over one filled level for every 20 anions, which in oxides usually puts it 0.2 to 0.7 eV under the highest, and with nitrogen can put it further. Its conduction edge passes over up to as many empty levels that are spread over fewer than ten atoms.", "run_times": ["r²SCAN and HSE06 on the channel's crystal in our DFT code (8 atoms): 44 s on 16 vCPUs (Intel Xeon).", "melt, quench and vibrations of the glass with PET-MAD, 6 runs (102 atoms): 1,402 to 2,180 s each on 4 vCPUs (AMD EPYC).", "r²SCAN relaxation of the glass in our DFT code, 6 runs (102 atoms): 174 to 1,583 s each on 16 vCPUs (AMD EPYC, Intel Xeon).", "levels of the glass in our DFT code, once with HSE06 and twice with dielectric-dependent PBE0, 6 runs (102 atoms): 289 to 652 s each on 16 vCPUs (AMD EPYC, Intel Xeon).", "melt and quench of the insulator on the channel with PET-MAD, 10 runs (233 atoms): 970 to 1,464 s each on 16 vCPUs (AMD EPYC).", "r²SCAN relaxation of the stack in our DFT code, 10 runs (233 atoms): 379 to 1,025 s each on 16 vCPUs (AMD EPYC, Intel Xeon)."]}